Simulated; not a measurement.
{"formula": "LaYIr2B2N2", "space_group": "P4mm", "property": "orbital make-up of the electronic states", "method": {"name": "r²SCAN, with Löwdin's projections of the states", "program": "our DFT code", "known_error": "In our tests on 61 crystals, our DFT code and VASP agreed within 0.05 eV on a centre and 1 point on a share nine times in ten, but another choice of orbitals often changes a share by 10 to 60% of itself, and typically moves a centre by 0.1 eV, or by 0.3 for an early metal's d and 0.7 for a metal's p."}, "notes": ["Our DFT code projects the states on free atoms' orbitals, made orthogonal by Löwdin's method, and our own script averages over energy, so counts and shares are approximate.", "A shell's centre is the mean energy of the middle 80% of its filled states, over all its element's atoms, and its marks are the means around their 10% and 90% points. Its count includes its share of the bonds, so a formally empty shell has one too.", "What a shell has below the lowest energy that is counted, as in the 2s bands of N, O and F, is left out, so its count can be short.", "Energies are from the Fermi level, and states are counted down to −12 eV. A shell may have gaps between its marks, so its centre is a mean and needn't be a level. Weight in a distant band can pull a mark far out, and the centre too.", "Densities of states are of both spins, and are converged to about 5%, except beside narrow peaks and in dips. Those at the Fermi level are averaged over about 0.1 eV, so beside a steep edge they take in its tail.", "The rest of the states lies in shells that aren't named, such as most elements' outer s, or in no orbital, as between the atoms. Most metals' empty p shells aren't projected on, so their neighbours' counts and shares take in part of that weight.", "The d shells of La and Y are wide enough to take in part of the neighbours' states, so their weight in the filled states and at the Fermi level can be too high.", "The f shell of La is empty in the free atom, so its count is mixed in from other states, and its weight in the filled states and at the Fermi level depends much on the projection.", "These states are calculated without spin–orbit coupling, which would split Ir 5d."], "values": {"filled_shells": {"La 5d": {"electrons_per_atom": 1.6, "centre_eV": -3.69, "lower_mark_eV": -7.0, "upper_mark_eV": -1.2}, "La 4f": {"electrons_per_atom": 0.2, "centre_eV": -2.77, "lower_mark_eV": -5.9, "upper_mark_eV": -1.0}, "Y 4d": {"electrons_per_atom": 1.5, "centre_eV": -3.45, "lower_mark_eV": -6.6, "upper_mark_eV": -0.9}, "Ir 5d": {"electrons_per_atom": 7.9, "centre_eV": -3.37, "lower_mark_eV": -6.7, "upper_mark_eV": -1.1}, "B 2p": {"electrons_per_atom": 2.2, "centre_eV": -4.94, "lower_mark_eV": -7.7, "upper_mark_eV": -1.3}, "N 2p": {"electrons_per_atom": 4.0, "centre_eV": -3.87, "lower_mark_eV": -6.2, "upper_mark_eV": -1.9}}, "states_at_the_fermi_level_per_eV_per_atom": 0.21, "mean_states_per_eV_per_atom_in_ranges_from_the_fermi_level": {"−1.5 to 0 eV": 0.33, "−0.3 to 0 eV": 0.26, "0 to 0.3 eV": 0.14, "0 to 1.5 eV": 0.24}, "shares_at_the_fermi_level_percent": {"Ir 5d": 38, "B 2p": 20, "Y 4d": 13, "La 5d": 11, "N 2p": 8, "La 4f": 2, "the rest": 9}, "states_at_the_fermi_level_per_eV_per_atom_of_its_element": {"La 5d": 0.18, "La 4f": 0.027, "Y 4d": 0.21, "Ir 5d": 0.31, "B 2p": 0.16, "N 2p": 0.067}}, "structure": {"cell": {"a": 3.802, "c": 7.522}, "sites": [["La", "1a", 0, 0, 0], ["Y", "1b", 0.5, 0.5, 0.3318], ["Ir", "2c", 0.5, 0, 0.6631], ["B", "1a", 0, 0, 0.5187], ["B", "1b", 0.5, 0.5, 0.8177], ["N", "1a", 0, 0, 0.3206], ["N", "1b", 0.5, 0.5, 0.019]], "relaxed_in": "r²SCAN", "starting_structure": "a calculated one from the Open Quantum Materials Database"}, "ground_state": {"method": "r²SCAN", "program": "our DFT code", "energy_above_hull_meV_per_atom": 20, "magnetic_order": "none"}, "notes_on_the_results": {"notes": ["Within 1.5 eV of the Fermi level the density of states, per eV and atom and averaged over about 0.1 eV, is highest (0.52) at the lower end of that range. Within 1.5 eV of the Fermi level it is lowest (0.13) at +0.15 eV."]}, "run_times": {"this_property": ["Our DFT code, r²SCAN single point with density of states (8 atoms, 405 k-points, 2,601-point k-mesh for the density of states): 59 s on 4 vCPUs (AMD EPYC)."]}}